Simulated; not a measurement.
{"material": "amorphous Al₃₆Ge₃₀Zr₁₉La₁₅ oxide", "nominal_atomic_percent": {"Al": 13.11, "Ge": 10.93, "La": 5.46, "O": 63.57, "Zr": 6.92}, "how_its_cells_were_made": "The learned potential PET-MAD-S 1.6 cooled 6 melts of about 101 atoms (starting temperature 3100 to 3900 K) at 69 to 85 K/ps, with its pressure corrected to DFT's, to 45% of their starting temperature, and then to 300 K in a few ps. VASP, in r²SCAN+rVV10 without spin, then relaxed each glass's atoms and volume at 0 K. Springs kept the hot anions from pairing. So fast a quench leaves more disorder than a real glass has, and the composition may really crystallise or unmix.", "cell": "Number 5 of 6. One cell's values scatter about the glass's.", "atoms_in_the_cell": {"Al": 13, "Ge": 11, "La": 5, "O": 63, "Zr": 7}, "structure": {"method": "A learned potential's quench, last relaxed in r²SCAN+rVV10 by our DFT code.", "cubic_cell_side_angstrom": 10.959, "positions_angstrom": {"Al": [[0.21, 6.55, 3.66], [5.47, 3.37, 8.6], [4.62, 2.18, 6.05], [6.34, 1.03, 0.07], [3.76, 4.76, 5.84], [0.58, 9.69, 3.28], [3.89, 8.79, 9.84], [2.19, 6.44, 9.94], [8.85, 2.02, 2.19], [9.91, 6.82, 5.93], [2.03, 2.59, 10.54], [9.9, 3.81, 4.37], [1.34, 2.71, 5.5]], "Ge": [[4.77, 9.89, 1.47], [1.29, 10.82, 6.85], [3.68, 0.95, 8.75], [7.58, 2.61, 6.48], [5.3, 6.16, 10.46], [0.48, 4.2, 8.34], [0.12, 0.61, 0.5], [9.26, 6.44, 8.92], [3.32, 0.48, 3.7], [8.68, 5.26, 1.95], [10.06, 9.98, 9.05]], "La": [[8.68, 2.82, 9.97], [6.42, 6.53, 6.65], [7.92, 8.73, 3.67], [6.64, 10.33, 7.72], [4.05, 8.77, 5.08]], "O": [[3.88, 5.01, 2.42], [9.33, 7.14, 10.5], [2.99, 3.33, 5.07], [3.52, 8.93, 0.63], [4.41, 3.7, 7.09], [7.6, 6.62, 8.63], [10.06, 5.5, 4.75], [2.14, 0.95, 7.9], [10.61, 10.39, 7.4], [0.74, 1.03, 5.66], [9.94, 0.49, 10.04], [8.54, 4.6, 0.38], [3.06, 6.36, 6.25], [3.58, 6.12, 10.94], [10.01, 6.43, 2.22], [7.72, 10.23, 5.5], [8.98, 3.71, 2.87], [0.17, 10.19, 1.6], [6.18, 6.24, 0.96], [1.55, 5.57, 3.18], [9.1, 2.86, 5.59], [4.6, 10.32, 3.2], [0.55, 3.16, 4.0], [2.69, 7.82, 8.96], [4.21, 10.32, 9.11], [8.8, 8.86, 1.27], [5.17, 5.22, 4.9], [2.93, 1.77, 2.7], [5.31, 5.05, 9.16], [6.26, 2.27, 5.4], [7.56, 6.03, 3.05], [0.75, 3.81, 6.7], [3.93, 7.57, 3.0], [10.43, 7.03, 7.64], [1.97, 3.76, 0.85], [8.27, 1.18, 7.3], [2.09, 9.29, 6.67], [8.54, 9.18, 8.86], [10.2, 9.74, 4.38], [6.88, 10.45, 10.27], [9.78, 4.73, 8.68], [10.3, 2.0, 1.19], [1.72, 0.92, 10.94], [5.01, 1.37, 7.65], [6.26, 8.99, 1.56], [1.18, 6.79, 0.32], [1.55, 5.58, 8.58], [3.82, 0.74, 5.36], [2.08, 10.23, 3.91], [6.32, 2.29, 9.78], [0.63, 2.97, 9.51], [5.39, 8.6, 6.9], [8.92, 1.01, 3.57], [3.57, 2.47, 9.63], [0.54, 7.35, 5.33], [4.86, 0.52, 0.81], [7.11, 3.74, 7.71], [8.34, 7.4, 5.73], [0.24, 9.08, 9.98], [7.63, 1.73, 1.01], [6.0, 7.69, 4.39], [5.46, 7.88, 9.88], [0.87, 8.01, 2.7]], "Zr": [[7.43, 8.61, 10.79], [1.61, 7.33, 7.14], [2.66, 6.68, 1.86], [5.52, 6.14, 3.12], [10.65, 8.13, 0.8], [2.32, 3.68, 2.74], [9.32, 0.39, 5.37]]}}, "density": {"method": "The volume that VASP's r²SCAN+rVV10 gave after the learned potential's quench.", "known_error": "It was 4% from the measured density (root mean square) in 45 oxide glasses and dense films.", "g_per_cm3": 4.4}, "thermal_conductivity": {"method": "Calculated by the harmonic theory of Allen and Feldman, in r²SCAN+rVV10 without spin, by our plane-wave PAW DFT code. That relaxed the cell's atoms again at its volume, to 0.003 eV/Å, and found its force constants by perturbation theory, at 500 eV and Γ. They were interpolated to 4×4×4 wavevectors, with the long-ranged forces of the Born charges. A mode's diffusivity sums its couplings to the others by the heat flux, and we gave that sum's delta function a Gaussian's standard deviation of 1.2 meV, which is four spacings of the lower half of the modes. The modes have Bose–Einstein statistics, and the structure is frozen at every temperature. Anharmonicity, the long free paths of sound waves, any electrons' heat and a film's interfaces are left out.", "known_error": "It usually reads low, and it failed its check on films. For about 55 bulk oxide glasses at room temperature, it gave a median 0.8 of the measured value, and 0.65 to 1.1 for eight in ten. About a quarter of those were measured as diffusivities, which we multiplied by our own heat capacities. For 19 oxide and nitride films the median was 0.8 too, but that range was 0.5 to 1.6, and it predicted the changes between one laboratory's films no better than assuming none. In–Zn and In–Ga–Zn oxides read 0.45 to 0.75, and no oxide of Hf or Zr could be checked. Other temperatures are nearly unchecked, and the cold values can be much lower still, as Si₃N₄'s was at 100 K.", "at_300_k_w_per_m_k": 0.848, "along_x_y_and_z_at_300_k_w_per_m_k": [0.811, 0.857, 0.876], "by_temperature_w_per_m_k": {"100 K": 0.442, "150 K": 0.605, "200 K": 0.715, "250 K": 0.792, "300 K": 0.848, "400 K": 0.918, "500 K": 0.959, "600 K": 0.984}}, "dielectric_response": {"method": "Perturbation theory in r²SCAN+rVV10 by our DFT code, on a shifted 2×2×2 mesh, with the ions' part from the harmonic modes at Γ. One soft mode can dominate that part in a cell.", "known_error": "These weren't themselves checked against measurements. In 356 oxide cells both constants were a median 2% above those of a method in VASP, whose static constant erred by about 25% against measured oxides. That one was 1.6 to 1.8 times too high for five of nine films with much La or Zr, and only 0.4 to 0.6 of the four highest measured constants, those of Nb₂O₅, SrTa₂O₆, LaLuO₃ and a bismuth borate.", "electronic_dielectric_constant": 3.35, "static_dielectric_constant": 12.0, "mean_born_charges_e": {"Al": 2.87, "Ge": 3.35, "La": 4.05, "O": -2.02, "Zr": 4.69}}, "run_times": ["r²SCAN+rVV10 relaxation, perturbation theory with a field and Allen–Feldman sums in our DFT code (99 atoms): 460 s on 16 vCPUs (AMD EPYC)."]}